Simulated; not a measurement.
{"formula": "Y2C", "space_group": "R-3m", "property": "relaxed structure and ground state", "method": {"name": "revPBE+D3", "program": "dft", "in_general": "The crystal is relaxed with density functional theory in a plane-wave PAW code, using revPBE+D3, with spin. That is revPBE, a GGA functional, with the D3(BJ) correction for dispersion forces. DFT starts from a learned potential's guess (PET-MAD or PET-OMat) where that lies near the starting structure, and from the starting structure too where the guess goes far. A few collinear magnetic orders are tried wherever a moment survives, and the relaxation keeps the starting symmetry unless such an order lowers it. All this is at 0 K, for perfectly ordered crystals, without zero-point energy, spin–orbit coupling or a Hubbard U."}, "caution": "Some of these results are doubtful; see the notes after them.", "values": {"volume_Å3_per_atom": 22.1, "density_g_per_cm3": 4.75, "formation_energy_eV_per_atom": -0.335, "band_gap_eV": 0.0, "magnetic_order": "ferromagnetic", "net_spin_moment_μB_per_formula_unit": 0.4, "largest_atomic_spin_moment_μB": 0.04}, "structure": {"cell": {"a": 3.57, "c": 18.02}, "sites": [["Y", "6c", 0, 0, 0.2587], ["C", "3a", 0, 0, 0]], "relaxed_in": "revPBE+D3", "starting_structure": "a measured one from the Crystallography Open Database", "before_relaxation": {"space_group": "R-3m", "cell": {"a": 3.625, "c": 17.964}, "sites": [["Y", "6c", 0, 0, 0.2579], ["C", "3a", 0, 0, 0]]}}, "measured": ["Measured at an unlisted temperature: a = 3.625 Å and c = 17.964 Å (Maehlen et al., Journal of Alloys and Compounds 351, 151, 2003; COD 1531888). The relaxed volume is 2.7% smaller. In the measured cell, the relaxed fractional coordinates put every atom within 0.02 Å of its measured place."], "notes_on_the_results": {"notes": ["Relaxed Y₂C: space group R-3m, 3 atoms in the primitive cell, 22.10 Å³ per atom, 4.75 g/cm³", "Neighbours: Y has 3 C at 2.46 Å and 9 Y (3 at 3.39 and 6 at 3.57 Å). C has 6 Y at 2.46 Å [CY₆ octahedron].", "The strongest bonds, judged by their lengths, form layers, and the shortest contact between those is Y–Y at 3.91 Å.", "Formation energy: −0.335 eV per atom, from hcp Y (space group P6_3/mmc) and graphite (space group P6_3/mmc).", "Magnetism: ferromagnetic, with a net moment of 0.40 μB per formula unit (μ₀M = 0.070 T). The moments within atomic spheres, whose radii are about 0.4 of each atom's shortest bond and so grow with it, are Y 0.04 μB. DFT often gives a metal weak moments that the real one lacks, so these may not be real.", "This is the lowest state found from seven collinear starts. On the structure relaxed from parallel spins, rougher runs with fewer k-points give the states these energies in meV per Y: parallel, 0; no moments, +9.3. With each relaxed and with the full k-points, the best other state lies 8.8 meV per Y higher. Most of the moment lies outside the spheres of the atoms that count as magnetic, so these energies aren't couplings between those atoms' spins, and aren't counted as such.", "Band gap (revPBE+D3): none, so it is a metal. The density of states at the Fermi level, averaged over about 0.1 eV, is 0.51 per eV per atom. Its spin polarisation is 15%, in favour of the minority spin."]}, "run_times": {"this_calculation": ["revPBE+D3 single point, 10 runs: from 3 s (3 atoms, 500 k-points, spin-polarised, light settings) to 9 s (6 atoms, 256 k-points, spin-polarised, light settings) on 4 vCPUs, summing to 48 s.", "revPBE+D3 relaxation, 2 runs (3 atoms, 578 k-points): 3 s (4 steps) and 6 s (spin-polarised, 5 steps) on 4 vCPUs (AMD EPYC).", "revPBE+D3 relaxation, 2 runs (3 atoms, 4,000 k-points): 7 s (spin-polarised, 3 steps) and 8 s (4 steps) on 16 vCPUs.", "revPBE+D3 single point with band energies (3 atoms, 4,000 k-points, bands at 300 k-points, spin-polarised): 12 s on 4 vCPUs (AMD EPYC).", "s-dftd3, D3 dispersion energies at several volumes (3 atoms): 1 s on 4 vCPUs (Intel Xeon).", "Together these used 8.7 vCPU-minutes."]}}